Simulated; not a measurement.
{"formula": "Ca2CuSb2", "space_group": "Cmc2_1", "property": "relaxed structure and formation energy", "method": {"name": "r²SCAN+rVV10", "program": "dft"}, "notes": ["The values with spin–orbit coupling rest on a further run, with no atom moved. All the others leave it out.", "The hull is built from a list of measured and predicted phases of these elements, in the same method. Most of those were relaxed by a learned potential and then loosely by DFT, which in a few left the potential's cell as it was.", "In our tests the cohesive energies of 22 transition metals missed by 0.4 eV per atom on average, and a compound carries its elements' errors in proportion.", "The states at the Fermi level are averaged over about 0.1 eV.", "A label such as Ca1 counts that element's sites, in the structure's order.", "The formation energy is relative to fcc Ca, fcc Cu and rhombohedral Sb.", "Our list of phases has no other structure of this formula, so none was compared."], "structure": {"cell": {"a": 4.518, "b": 16.514, "c": 7.139}, "sites": [["Ca", "4a", 0, 0.016, 0], ["Ca", "4a", 0, 0.2088, 0.2839], ["Cu", "4a", 0, 0.4129, 0.1554], ["Sb", "4a", 0, 0.1618, 0.7316], ["Sb", "4a", 0, 0.4308, 0.7793]], "relaxed_in": "r²SCAN+rVV10", "before_relaxation": {"source": "a calculated one from the Open Quantum Materials Database", "space_group": "Cmc2_1", "cell": {"a": 4.557, "b": 16.494, "c": 7.223}, "sites": [["Ca", "4a", 0, 0.0155, 0], ["Ca", "4a", 0, 0.2084, 0.2951], ["Cu", "4a", 0, 0.41, 0.1509], ["Sb", "4a", 0, 0.1629, 0.7352], ["Sb", "4a", 0, 0.4306, 0.7759]]}}, "values": {"formation_energy_eV_per_atom": -0.811, "energy_above_hull_meV_per_atom": 96, "cohesive_energy_eV_per_atom": 3.64, "band_gap_eV": 0.0, "states_at_fermi_level_per_eV_per_atom": 0.51, "unenhanced_sommerfeld_coefficient_mJ_per_K2_per_mol_of_atoms": 1.2, "density_g_per_cm3": 4.83, "volume_Å3_per_atom": 26.63, "magnetic_order": "none", "formation_energy_with_spin_orbit_eV_per_atom": -0.815, "band_gap_with_spin_orbit_eV": 0.0, "states_at_fermi_level_with_spin_orbit_per_eV_per_atom": 0.49, "dimensions_of_bonding": 3, "is_polar": true, "nearest_neighbours_Å": {"Cu–Sb": 2.63, "Ca–Cu": 3.04, "Ca–Sb": 3.08}, "neighbours": {"Ca1": "4 Cu (2 at 3.04 and 2 at 3.54 Å), 6 Sb at 3.08 to 3.37 Å and 3 Ca (2 at 3.61 and 1 at 3.77 Å)", "Ca2": "6 Sb (5 at 3.13 to 3.29 and 1 at 4.02 Å), 1 Cu at 3.49 Å and 2 Ca at 3.77 and 4.02 Å", "Cu": "4 Sb (2 at 2.63, 1 at 2.70 and 1 at 2.73 Å) and 5 Ca (2 at 3.04, 1 at 3.49 and 2 at 3.54 Å)", "Sb1": "2 Cu at 2.63 Å (118° apart) and 6 Ca (5 at 3.08 to 3.37 and 1 at 4.02 Å)", "Sb2": "2 Cu at 2.70 and 2.73 Å (115° apart) and 6 Ca (2 at 3.09, 2 at 3.14 and 2 at 3.23 Å)"}, "lowest_mixture_of_other_formulas": [{"formula": "CaCuSb", "space_group": "P6_3/mmc", "share_of_atoms": 0.6, "formation_energy_eV_per_atom": -0.785, "structure_is_from": "the Materials Project"}, {"formula": "CaSb", "space_group": "P-62m", "share_of_atoms": 0.4, "formation_energy_eV_per_atom": -1.09, "structure_is_by_analogy": true}], "energy_above_that_mixture_meV_per_atom": 96}, "notes_on_the_results": {"notes": ["DFT reaches this structure both by itself and after a learned potential has taken the relaxation's first steps. No distortion of lower symmetry was looked for, except any that an order of spins or orbitals brings, so the crystal may be unstable against one.", "No lower state came from starting with parallel or opposed spins."], "on_the_method": {"known_error": "On compounds with a large volume per atom in our tests, it missed measured formation enthalpies by 0.06 eV per atom and volumes by 1.7% on average. Its competing phases and elements may have used any of our builds. Put on one zero, their energies agreed within 0.13 meV per atom in nine of ten, but about one magnetic run in fifty ended in another state."}}, "run_times": {"relaxation_and_ground_state": ["The learned potential PET-MAD, first guess at the structure, which DFT may not use (10 atoms): 12 s on 4 vCPUs (AMD EPYC).", "r²SCAN+rVV10 single point, 3 runs (10 atoms): from 20 s (48 k-points, spin-polarised) to 36 s (144 k-points, light settings) on 4 vCPUs (Intel Xeon), summing to 78 s.", "r²SCAN+rVV10 single point, 8 runs: from 11 s (10 atoms, 360 k-points) to 42 s (20 atoms, 72 k-points, spin-polarised, light settings) on 16 vCPUs, summing to 3.9 min.", "r²SCAN+rVV10 relaxation, 2 runs (10 atoms): 13 s (60 k-points, 4 steps) and 19 s (160 k-points, 6 steps) on 16 vCPUs (Intel Xeon).", "r²SCAN+rVV10 single point with band energies (10 atoms, 162 k-points, bands at 152 k-points): 38 s on 16 vCPUs (Intel Xeon).", "r²SCAN+rVV10 single point with density of states (10 atoms, 80 k-points, 640-point k-mesh for the density of states): 43 s on 16 vCPUs (Intel Xeon).", "r²SCAN+rVV10+SOC single point with density of states (10 atoms, 80 k-points, 640-point k-mesh for the density of states): 2.4 min on 16 vCPUs (Intel Xeon).", "Together these used 2.3 vCPU-hours."]}}